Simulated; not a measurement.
{"formula": "CaGa2Se4", "space_group": "Fddd", "property": "point defect", "of": {"defect": "Ga on Ca's site", "site": ["Ca", "8a", 0.125, 0.125, 0.125]}, "method": {"name": "HSE06 supercell at one k-point, with the atoms held where r²SCAN left them after a search in PBEsol, and corrected for its size", "program": "VASP 6.6.1, with our DFT code for the band gap and the permittivities, and pydefect 0.10.1 for the correction"}, "notes": ["Only the nearest neighbours are listed, so longer bonds may be left out.", "The remaining notes are on the crystal's structure and ground state.", "The gap in r²SCAN is typically 20 to 30% too narrow, by our tests."], "caution": "Some of these results are doubtful; see the notes after them.", "structure": {"origin_choice": 2, "cell": {"a": 12.737, "b": 21.107, "c": 21.213}, "sites": [["Ca", "8a", 0.125, 0.125, 0.125], ["Ca", "8b", 0.125, 0.125, 0.625], ["Ca", "16g", 0.125, 0.125, 0.3729], ["Ga", "32h", 0.0848, 0.3044, 0.2497], ["Ga", "32h", 0.1237, 0.2612, 0.7506], ["Se", "32h", 0.0021, 0.0932, 0.2486], ["Se", "32h", 0.016, 0.083, 0.7514], ["Se", "32h", -0.0016, 0.2502, 0.1631], ["Se", "32h", 0.0016, 0.2501, 0.6636]], "relaxed_in": "r²SCAN", "starting_structure": "a measured one from the Crystallography Open Database"}, "values": {"host_band_gap_eV": 3.03, "stable_charges": [1, -1], "further_charges_may_be_stable": true, "transition_levels": [{"charges": "+1/-1", "above_valence_band_eV": 0.97, "below_conduction_band_eV": 2.07}]}, "ground_state": {"method": "r²SCAN", "program": "our DFT code", "energy_above_hull_meV_per_atom": 0, "magnetic_order": "none"}, "notes_on_the_results": {"notes": ["Charges from +1 to −1 were calculated, in a supercell of 56 atoms whose images lie 12.3 Å apart. There, at one mean-value k-point, away from Γ, VASP relaxed 14 defect structures with PBEsol, and then, with r²SCAN, the best at each charge that the defect held. A relaxation stops, often at its first step in the second functional, once it is predicted to gain under 4 meV more in the first or 8 meV in the second, and that gain is counted. One that runs out of steps may have up to 50 meV left. The size correction (after Kumagai and Oba) uses a static permittivity of 9.8 to 12.6 by axis. Of three sites it is on the one that is lowest at a charge of +1, by 0.01 and 0.16 eV in PBEsol. Its other charges were started only there, and on another site its levels may differ.", "VASP then ran HSE06 on three of the defect's structures and on the perfect cell, with the atoms held. Those are the states that were stable in r²SCAN or might become so, and the hybrid hasn't tested any other charge. The valence-band top is the perfect cell's highest level, moved by r²SCAN's step from its k-point to the true top, and the gap of 3.0 eV is HSE06's by our DFT code.", "As the Fermi level rises through the gap, the defect's charge goes from +1 to −1. (+1/−1) lies 0.97 eV above the valence-band top and 2.07 eV below the conduction-band bottom. It takes more than one electron at once, but there the charge 0 lies 0.00 eV higher, so near that a negative U isn't shown.", "Counting from the valence-band top, the study from r²SCAN's energies, in the same gap, has (+1/0) at 0.86 eV; (0/−1) at 1.03 eV.", "At a charge of +1, it has 4 Se at 2.42 to 2.66 Å, where Ca had 8 Se at 3.13 to 3.20 Å (of which 4 Se are now 3.61 to 4.39 Å away), and lies 1.3 Å off the site. At a charge of −1, it has 8 Se at 3.16 to 3.28 Å, where Ca had 8 Se at 3.13 to 3.20 Å.", "HSE06 often makes so wide a gap too narrow, by a few tenths of an eV or, in the widest, by over 2 eV, so levels may lie further from one edge or both than is given, and one just inside the true gap may be missed.", "The remaining notes are on the crystal's structure and ground state.", "An estimate puts this formula's other structure higher. It rests on a stored DFT result in our DFT code's r²SCAN+rVV10, shifted by a fit to the scale of our DFT code's r²SCAN. Only the shift depends on a structure that a learned potential relaxed."], "on_the_method": {"known_error": "This sort of defect wasn't checked systematically, but donors' levels deeper than 0.1 eV were 0.3 eV from measured ones on average, and anion vacancies' 0.5 eV."}}, "run_times": {"this_property": ["Our DFT code, r²SCAN single point (56 atoms, 2×2×2 k-mesh): 39 s on 4 vCPUs (AMD EPYC).", "Our DFT code, HSE06 single point with band energies (56 atoms, 4 k-points, bands at 3 k-points): 15 min on 32 vCPUs (AMD EPYC).", "Our DFT code, r²SCAN single point with band energies (56 atoms, 3×3×3 k-mesh, bands at 4 k-points): 35 s on 16 vCPUs (AMD EPYC).", "Our DFT code, r²SCAN DFPT Γ-point phonons, permittivity and Born charges with their ground state (56 atoms, 16 k-points, further k-points of its own for the field's response): 9.6 min on 16 vCPUs (AMD EPYC).", "pydefect, finite-size charge corrections, 15 runs: 2 to 3 s each on 4 vCPUs, summing to 32 s.", "Its runs, timed or not, include those on the perfect crystal, and the semilocal search for the defect's structures."]}}